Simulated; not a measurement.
{"formula": "BiPO4", "space_group": "P2_1/m", "property": "effective masses", "method": {"name": "r²SCAN without spin–orbit coupling or phonons, as the bare bands' conductivity masses, averaged over each edge's carriers at 300 K", "program": "The DFT code and BoltzTraP2 26.3.1", "known_error": "Without spin–orbit coupling, masses in compounds of Tl, Pb, Bi, Po or At can be far off, and in our tests on two lead chalcogenides were about four times the measured ones or more."}, "notes": ["A carrier's mass is the harmonic mean over directions.", "The distance to the next band is the least at one k-point, among the states within 0.1 eV of the edge.", "Spin–orbit coupling on its heavy atoms can change the masses markedly.", "Coordinates of k are in the reciprocal axes of the conventional cell.", "The remaining notes are on the crystal's structure and ground state.", "With spin–orbit coupling a gap in r²SCAN is usually too narrow, so it needn't be nearer the real one than the gap without."], "values": {"electron_mass_mₑ": 0.67, "electron_masses_by_direction_mₑ": {"at 7° from the normal to the ab plane": 0.44, "at 7° from a": 0.64, "along b": 1.5}, "electron_density_of_states_mass_mₑ": 0.99, "effective_density_of_conduction_states_at_300_K_per_cm3": 2.5e+19, "conduction_bottom_at": "zone-boundary point k = (0, 0, 0.5)", "distance_to_the_next_conduction_band_eV": 0.45, "hole_mass_mₑ": 0.89, "hole_masses_by_direction_mₑ": {"at 9° from c": 0.56, "along b": 0.8, "at 9° from the normal to the bc plane": 2.8}, "hole_density_of_states_mass_mₑ": 1.7, "effective_density_of_valence_states_at_300_K_per_cm3": 5.5e+19, "valence_top_at": "zone-boundary point k = (0, 0.5, 0.5)", "distance_to_the_next_valence_band_eV": 0.0}, "structure": {"cell": {"a": 4.729, "b": 7.105, "c": 4.883, "beta": 96.71}, "sites": [["Bi", "2e", 0.1627, 0.25, 0.1398], ["P", "2e", 0.6934, 0.25, 0.6258], ["O", "2e", 0.3676, 0.25, 0.6049], ["O", "2e", 0.764, 0.25, 0.3239], ["O", "4f", 0.174, 0.5801, 0.2095]], "relaxed_in": "r²SCAN", "starting_structure": "a measured one from the Crystallography Open Database"}, "ground_state": {"method": "r²SCAN", "program": "dft", "energy_above_hull_meV_per_atom": 0, "magnetic_order": "none"}, "notes_on_the_results": {"notes": ["The remaining notes are on the crystal's structure and ground state.", "Without spin–orbit coupling, a wide gap in r²SCAN of an oxide of Bi is typically within about 10% of the measured edge of absorption."]}, "run_times": {"this_property": ["r²SCAN single point with band energies, 5 runs (12 atoms, 60 k-points): from 5 s (bands at 108 k-points) to 21 s (bands at 320 k-points) on 16 vCPUs (Intel Xeon), summing to 58 s.", "r²SCAN single point with band energies (12 atoms, 60 k-points, bands at 1 k-point): 7 s on 4 vCPUs (Intel Xeon).", "BoltzTraP2, band interpolation and Boltzmann transport (12 atoms, 6 bands, 611 irreducible k-points): 8 s on 4 vCPUs (AMD EPYC).", "Together these used 16 vCPU-minutes."]}}